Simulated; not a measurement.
{"step": "TaNF4* + H* → TaNF3* + HF*", "face": "ε-TaN(10-11)", "about": "Part of a network of reactions for the thermal atomic layer deposition of TaN on itself. The slab was cut from the crystal at rev-vdW-DF2's lattice (a = 5.210, c = 2.913 Å), and is 9.2 Å thick, with its lowest 58% of atoms held and N outermost. In rev-vdW-DF2 it had the lowest surface energy of 12 endings with the film's own formula, of 4 low-index faces that aren't polar, each in its smallest cell. In rev-vdW-DF2's tests of this slab with Cl, CO and an adatom, a finer k-mesh than the energies' moved an energy of adsorption by up to 0.02 eV (0.7%), a wider cell (where the site was the same) by 0.006 eV (0.3%), and more held layers by 0.03 eV (1.1%), where the percentages are of those energies' mean size. Vibrations are taken on a rigid slab, so by the reduced mass the stretch of a bond to one of its N, other than H's, can be a quarter or more too low. The film is taken to be this form of the crystal, though it may grow in another, or be amorphous.", "method": "Plane-wave PAW DFT in our DFT code. rev-vdW-DF2 made the structures and vibrations, from starts that learned potentials proposed, and r²SCAN+rVV10, optB88-vdW and RPBE are single points on those structures. optB88-vdW is close kin to rev-vdW-DF2, so their agreement shows little, and RPBE has no dispersion, so it binds large fragments too weakly. A star marks what is adsorbed. Each fragment is alone in its cell on a clean face, where a film that grows is crowded and rough. Energies are electronic, with no zero-point energy unless they say so. The slab is Ta48N48, with its lowest 56 atoms held, in a cell of 1.12 nm² by 25 Å, with a dipole correction. Its k-mesh is 2×2 shifted for structures and 3×3 shifted for energies, which are extrapolated from a Gaussian smearing of 0.2 eV. Each energy had a search for lower electronic states. rev-vdW-DF2's also tested for a magnet, and the other methods have spin only where it found one. Wavenumbers are with the slab held still, so by the reduced mass the stretch of a bond to one of its atoms is too low, by up to about half where that atom is much the lighter. Reactants and products are each at their lowest found, and apart, from runs that aren't among those timed here. Atoms count as bonded within 1.22 times the sum of their covalent radii plus 0.1 Å, and hollows of different stacking aren't told apart.", "search": "The learned potential PET-MAD began 36 scans and 80 guesses with the bonds half made, and refined the lowest, which it also tried at 24 other places. Another learned potential climbed from 32 copies of the lowest tops. DFT tried 2 of the lowest paths, and a lower one may exist. Moves between sites and conformers are taken to be faster than the step. One calculator jumped between all these structures, which is the likely cause of any warning on its trajectory's energy.", "known_errors": ["Against 15 barriers of small molecules on Ru, Rh, Ir and NiAl, derived from measurements (three are those of functionals that match molecular beams, one of them RPBE), the mean absolute error was 0.41 eV (46% of the mean size) in rev-vdW-DF2, 0.50 (55%) in r²SCAN+rVV10, 0.35 (39%) in optB88-vdW and 0.16 (18%) in RPBE. On average rev-vdW-DF2 put the 7 from the gas 0.56 eV (77%) too low, the 5 splittings on the surface 0.29 eV (31%) too low and the 3 recombinations 0.28 eV (22%) too high. In rev-vdW-DF2, 29 differences between them of over 0.2 eV (0.87 on average) were 58% off, and 86% had the right sign. So rev-vdW-DF2 missed our pass mark (0.2 eV and 25%, with differences under 50% off and 85% right in sign). RPBE met it. Trends between faces are barely tested. No measured case had a halogen, a precursor or a large ligand, or was on Mo or a silicide.", "In all 26 whole reactions that were checked against tabulated enthalpies (of metal halides, carbonyls and RuO₄), all four methods put the way from the gaseous precursor to the film too far uphill, by a mean 1.6 to 1.9 eV a molecule (47% to 57% of the mean size). Their spread doesn't show this error, and how it's shared among the steps is unknown.", "A random 162 steps were searched again on PET-MAD alone, about three times as hard and from another seed. In rev-vdW-DF2 its top was over 0.1 eV lower (about 14% of a typical barrier) in 24, and that much higher in 11. Only 10 of the lower ones were converged saddles that lead to the products, and those were at most 0.5 eV lower.", "As a test of the program alone, VASP made r²SCAN+rVV10 single points on the same structures for 1099 steps of smaller fragments without spin. Its barriers differed from our DFT code's by a mean 0.004 eV (0.6% of their mean size), and by at most 0.03."], "outcome": "The top is a saddle that was converged on DFT's forces, with a negative curvature along its mode. DFT relaxations from its two sides gave the structures before and after it. Those could stop at 0.05 eV/Å, so either may be a shelf and no true minimum.", "top_above_the_reactants_eV": {"r²SCAN+rVV10": 2.64, "optB88-vdW": 2.55, "RPBE": 2.43}, "rates": {"about": "By transition-state theory, at kT/h over the highest in free energy of the top and the two sides, with no tunnelling, diffusion or count of equivalent paths. Where two fragments meet, a constant is per site, and is to be multiplied by both coverages. The adsorbate's atoms vibrate harmonically on a rigid slab, with imaginary modes and those under 50 cm⁻¹ raised to that, which understates the entropy of what is loosely bound.", "°C": [200, 300, 400], "forward": {"rev-vdW-DF2_zero_point_change_to_the_top_eV": -0.05, "rev-vdW-DF2_prefactor_over_the_top_at_300_°C_per_s": "1.5e+13", "log10_rate_constant_per_s": {"rev-vdW-DF2": [-12.6, -8.1, -4.8], "r²SCAN+rVV10": [-14.5, -9.6, -6.2], "optB88-vdW": [-13.5, -8.8, -5.5], "RPBE": [-12.2, -7.7, -4.6], "range": [2.3, 1.9, 1.6], "range_without_RPBE": [1.9, 1.5, 1.4]}}}, "in_rev-vdW-DF2": {"apart": {"TaNF4*": "Ta to 1 N and 2 Ta; F to 1 Ta (×2); N to 2 Ta", "H*": "H to 2 Ta", "TaNF3*": "Ta to 2 N and 4 Ta; F to 1 Ta (×2); N to 2 Ta"}, "along_the_path": {"before": {"eV_against_the_top_on_the_structures_mesh": -0.95, "parting_Ta1–F2_Å": 2.31, "forming_F2–H7_Å": 2.64, "bonded": "Ta to 1 N and 2 Ta; F to 1 Ta (×2); N to 2 Ta; H to 1 N"}, "top": {"eV_against_the_top_on_the_structures_mesh": 0.0, "parting_Ta1–F2_Å": 3.31, "forming_F2–H7_Å": 1.17, "bonded": "Ta to 1 N and 2 Ta; F to 1 Ta (×2); N to 2 Ta; H to 1 N and 1 Ta"}, "after": {"eV_against_the_top_on_the_structures_mesh": -0.37, "parting_Ta1–F2_Å": 3.47, "forming_F2–H7_Å": 0.97, "bonded": "Ta to 1 N and 2 Ta; F to 1 Ta (×2); N to 2 Ta"}}, "at_the_top": {"bonds_to_the_slab_Å": {"Ta1–N(s)": [2.06], "Ta1–Ta(s)": [2.98, 3.19], "F2–Ta(s)": [2.21], "F3–Ta(s)": [2.08], "N6–Ta(s)": [2.07, 2.23], "H7–N(s)": [1.32], "H7–Ta(s)": [2.2]}, "own_bonds_Å": {"Ta1–F3": 2.14, "Ta1–F4": 1.88, "Ta1–F5": 1.89, "Ta1–N6": 1.88, "F2–H7": 1.17}, "bader_charge_e": -0.93, "bader_charges_e": {"Ta1": 2.69, "F2": -0.71, "F3": -0.72, "F4": -0.65, "F5": -0.65, "N6": -1.47, "H7": 0.59}, "work_function_eV": {"clean": 4.28, "with_it": 4.96}, "d_band_centre_of_the_bonded_atoms_when_clean_eV": 0.9, "largest_move_of_a_slab_atom_Å": 0.15, "wavenumbers_cm-1": "857i 44 91 109 121 130 148 187 209 220 297 300 331 425 437 491 625 639 836 1013 1464", "structure_Å": "Ta1 0.00 0.00 1.67; F2 -3.26 -0.29 1.22; F3 -1.18 -1.78 1.53; F4 1.72 0.46 2.28; F5 -0.83 0.07 3.37; N6 -0.52 1.47 0.63; H7 -3.22 -1.20 0.48; Ta(s) 0.22 0.55 -1.25; Ta(s) -0.97 -2.11 -0.52; N(s) 0.76 -1.06 0.08; Ta(s) -3.27 0.58 -0.82; Ta(s) -1.05 3.15 -0.48; N(s) -3.11 -1.50 -0.80"}}, "notes": ["HF* has no energy, as it relaxed to F* + H*."], "run_times": ["a search for a fragment's poses with the learned potential PET-MAD (102 atoms): 849 s on 16 vCPUs (AMD EPYC).", "a search for a step's saddles with the learned potential PET-MAD (103 atoms): 4,436 s on 16 vCPUs (Intel Xeon).", "rev-vdW-DF2 search for a saddle and its ends in our DFT code, with the learned potential PET-MAD choosing the steps, 2 runs (103 atoms): 764 to 1,220 s each on 16 vCPUs (AMD EPYC).", "rev-vdW-DF2 relaxation of a slab in our DFT code (96 atoms): 72 s on 16 vCPUs (AMD EPYC).", "rev-vdW-DF2 single point on a slab in our DFT code, with a search for lower electronic states, 3 runs (96 to 103 atoms): 51 to 1,028 s each on 16 vCPUs (Intel Xeon).", "r²SCAN+rVV10 single point on a slab in our DFT code, with a search for lower electronic states, 2 runs (96 to 103 atoms): 368 to 514 s each on 16 vCPUs (AMD EPYC, Intel Xeon).", "optB88-vdW single point on a slab in our DFT code, with a search for lower electronic states, 2 runs (96 to 103 atoms): 78 to 184 s each on 16 vCPUs (AMD EPYC, Intel Xeon).", "RPBE single point on a slab in our DFT code, with a search for lower electronic states, 2 runs (96 to 103 atoms): 153 to 200 s each on 16 vCPUs (Intel Xeon).", "searches for saddles and their ends with a learned potential, and not DFT (103 atoms): 29 s on one shared H100.", "rev-vdW-DF2 force constants of an adsorbate by finite differences in our DFT code, 2 runs (103 atoms): 465 to 2,268 s each on 16 vCPUs (AMD EPYC, Intel Xeon)."]}